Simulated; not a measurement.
{"formula": "Zr2Ru5SnSi2", "space_group": "P4/mbm", "property": "plasma frequency and Fermi velocity", "method": {"name": "r²SCAN", "program": "The DFT code and BoltzTraP2 26.3.1", "known_error": "In our tests on 28 metals, its plasma frequencies missed the measured ones by 13% in the median and were mostly too high, most of all in the magnets Fe and FeSn, at 1.7 and 2.6 times the measured."}, "notes": ["BoltzTraP2 interpolated the bands from 3025 irreducible k-points. The sums over the Fermi surface are at 300 K, without spin–orbit coupling. The plasma frequency is Drude's, unscreened. All electrons are taken to have one mean free path λ, which isn't calculated. Correlations that make electrons heavier are left out."], "caution": "Some of these results are doubtful; see the notes after them.", "structure": {"cell": {"a": 9.778, "c": 3.264}, "sites": [["Zr", "4g", 0.1741, 0.6741, 0], ["Ru", "2c", 0, 0.5, 0.5], ["Ru", "8j", 0.0707, 0.2122, 0.5], ["Sn", "2a", 0, 0, 0], ["Si", "4g", 0.3755, 0.8755, 0]], "relaxed_in": "r²SCAN", "starting_structure": "a calculated one from the Alexandria database"}, "values": {"plasma_frequency_eV": 1.49, "rms_fermi_velocity_1e5_m_per_s": 2.61, "resistivity_times_mean_free_path_1e-16_ohm_m2": 68.5, "lowest_plasma_frequency_eV": 0.7, "highest_plasma_frequency_eV": 2.39, "resistivity_times_mean_free_path_along_best_axis_1e-16_ohm_m2": 30.6, "resistivity_times_mean_free_path_along_worst_axis_1e-16_ohm_m2": 179}, "ground_state": {"method": "r²SCAN", "program": "dft", "energy_above_hull_meV_per_atom": 0, "magnetic_order": "none"}, "notes_on_the_results": {"notes": ["The plasma frequency is 0.70 eV in the ab plane and 2.39 along c, with a root mean square of 1.49. On their own k-mesh, these sums have 0.20 states per eV and atom at the Fermi level.", "The resistivity times λ is 179 × 10⁻¹⁶ Ω m² in the ab plane and 30.6 along c, with a harmonic mean of 68.5.", "Its free electrons move almost only along one direction. Such a metal often opens a gap by a Peierls distortion, which needs a larger cell or less symmetry than the relaxation allows.", "In this method it has few carriers, whose number rests on a slight overlap of the bands, so these figures are only rough."]}, "run_times": {"this_property": ["r²SCAN single point with band energies, 15 runs (20 atoms, 144 k-points): from 9 s (bands at 84 k-points) to 2.2 min (bands at 320 k-points) on 16 vCPUs, summing to 13 min.", "BoltzTraP2, band interpolation and Boltzmann transport, 6 runs (20 atoms): from 2 s (12 bands, 36 irreducible k-points) to 85 s (13 bands, 3,025 irreducible k-points) on 4 vCPUs (Intel Xeon), summing to 1.9 min.", "Together these used 3.6 vCPU-hours."]}}